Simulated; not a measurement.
{"formula": "MgCd2Se2S", "space_group": "Cmc2_1", "property": "band gap", "method": {"name": "HSE06, without phonons or spin–orbit coupling, but for the values that name the coupling", "program": "dft", "known_error": "In our tests on 150 semiconductors to which it gave 1 to 4 eV, HSE06 missed the measured gap by 0.3 eV on average, and was up to about 1 eV too narrow in ionic ones."}, "notes": ["In our tests on 16 gaps under 4 eV, HSE06 with the coupling was 0.2 eV narrower than measured on average, and it can be 1 eV narrower in an ionic crystal."], "structure": {"cell": {"a": 12.679, "b": 7.286, "c": 6.844}, "sites": [["Mg", "4a", 0, 0.153, 0], ["Cd", "8b", 0.1608, 0.3266, 0.4818], ["Se", "8b", 0.1607, 0.327, 0.869], ["S", "4a", 0, 0.1538, 0.3571]], "relaxed_in": "r²SCAN+rVV10", "starting_structure": "a calculated one from the Alexandria database"}, "values": {"band_gap_eV": 2.46, "gap_type": "direct", "valence_top_at": "Γ", "conduction_bottom_at": "Γ", "least_direct_gap_eV": 2.46, "band_gap_with_spin_orbit_eV": 2.38}, "ground_state": {"method": "r²SCAN+rVV10", "program": "dft", "energy_above_hull_meV_per_atom": 42, "band_gap_eV": 1.96, "magnetic_order": "none"}, "notes_on_the_results": {"notes": ["The gap with spin–orbit coupling is HSE06's, less the 0.08 eV that the coupling takes from the gap in r²SCAN on this structure."]}, "run_times": {"this_property": ["HSE06 single point with band energies (12 atoms, 36 k-points, bands at 1 k-point): 30 s on 16 vCPUs (AMD EPYC).", "r²SCAN single point, 2 runs (12 atoms): 14 s (36 k-points) and 30 s (120 k-points) on 4 vCPUs (AMD EPYC).", "r²SCAN single point with band energies, 2 runs (12 atoms, 36 k-points): 13 s (bands at 4 k-points) and 38 s (bands at 55 k-points) on 4 vCPUs (AMD EPYC).", "r²SCAN+SOC single point with band energies (12 atoms, 36 k-points, with a search for the band edges over many further k-points): 55 s on 16 vCPUs (AMD EPYC).", "Together these used 29 vCPU-minutes.", "Of these, the runs added for a study of the band edges with spin–orbit coupling (methods run: r²SCAN, r²SCAN+SOC) used 21 vCPU-minutes.", "A calculation may also rest on runs that weren't added for it."]}}